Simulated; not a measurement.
{"material": "4 layers of MoSe₂, stacked as AbA BcB CaC AbA, with added electrons or holes", "series": ["4 layers of MoSe₂, stacked as AbA BcB CaC AbA: the density of added electrons changes"], "method": "Plane-wave PAW DFT in VASP, for free-standing layers, in r²SCAN+rVV10, rev-vdW-DF2, rev-vdW-DF2 with spin–orbit coupling and LDA at 380 eV and 27×27 k-points. Each method's structures were relaxed with no field or carriers, and their atoms are held, so only the electrons respond. Electrons are added, or for a negative density taken away, with Fermi–Dirac fillings at 300 K and a truncated Coulomb interaction. So their field is the same on both sides, as between two distant, equal gates. A point is null where that field would pull the electrons out into the vacuum. Energies are the electrons' free energies. There is no magnetism, and spin–orbit coupling only where it's named, though it can decide which valleys the carriers fill. VASP's BRMIX warning comes at the first mixing, since the runs start from neutral atoms. Each layer's type of structure is assumed, and it may never have been made in that form. The FFT grids are set by hand, so that compared runs share them, and VASP warns wherever one is under its accurate size.", "definitions": "A stacking's letters are its planes' sites from the bottom, with capitals for the anions and a space between layers. The potential's step is the electrostatic potential in the vacuum above less that below, and so is positive where the dipole points up. With carriers, each side's sloping potential is carried on to the plane midway between the outermost atoms. Each list runs over the stated points.", "known_errors": ["Against measurements, r²SCAN+rVV10's mean absolute error, as a share of their mean, is 38% for the steps of MoS₂'s and WSe₂'s bilayers with up to 5×10¹² carriers/cm² (Deb et al., arXiv:2206.12215; 9 values, mostly too high; 82% in changes between like cases, with 8 of 13 the right way; mark missed). The marks are our own, and were set beforehand. In rev-vdW-DF2 with spin–orbit coupling the error is 52%, with 13 of those changes the right way. Those devices had one gate, where this calculation has two, and their authors warn that the probe underestimates the step under a gate.", "With the atoms held, the lattice's own response is missing."], "added_electrons_1e13_per_cm2": [-3, -1, -0.3, 0, 0.3, 1, 3], "stack": {"potential's_step_mV": {"r²SCAN+rVV10": [-45.2, -95.5, -129.9, -148.2, -124.2, -79.0, -21.6], "rev-vdW-DF2": [-57.7, -110.8, -146.3, -164.9, -145.7, -108.0, -42.0], "rev-vdW-DF2 with spin–orbit coupling": [-50.9, -110.7, -146.5, -165.0, -145.8, -108.0, -42.0], "LDA": [-88.1, -150.7, -188.9, -208.0, -189.4, -151.2, -75.0]}, "carriers'_share_on_each_layer_from_the_bottom": {"r²SCAN+rVV10": [[0.14, 0.27, 0.35, 0.24], [0.06, 0.28, 0.45, 0.2], [0.04, 0.27, 0.49, 0.2], null, [0.31, 0.39, 0.23, 0.06], [0.32, 0.35, 0.24, 0.09], [0.34, 0.25, 0.21, 0.19]], "rev-vdW-DF2": [[0.12, 0.27, 0.37, 0.25], [0.05, 0.25, 0.47, 0.22], [0.03, 0.24, 0.51, 0.22], null, [0.3, 0.41, 0.23, 0.06], [0.29, 0.38, 0.24, 0.08], [0.3, 0.32, 0.25, 0.14]], "rev-vdW-DF2 with spin–orbit coupling": [[0.12, 0.26, 0.35, 0.27], [0.05, 0.25, 0.47, 0.23], [0.03, 0.24, 0.51, 0.22], null, [0.3, 0.41, 0.23, 0.06], [0.29, 0.38, 0.24, 0.08], [0.3, 0.32, 0.25, 0.14]], "LDA": [[0.09, 0.25, 0.4, 0.25], [0.04, 0.23, 0.49, 0.24], [0.02, 0.21, 0.52, 0.25], null, [0.31, 0.41, 0.22, 0.06], [0.31, 0.39, 0.23, 0.07], [0.31, 0.34, 0.24, 0.11]]}, "Fermi_level_over_the_carriers'_band_edge_meV": {"r²SCAN+rVV10": [-61.0, -11.0, 29.0, null, -72.0, -39.0, -10.0], "rev-vdW-DF2": [-57.0, -9.0, 31.0, null, -69.0, -36.0, -2.0], "rev-vdW-DF2 with spin–orbit coupling": [-55.0, -9.0, 31.0, null, -62.0, -28.0, 7.0], "LDA": [-64.0, -11.0, 30.0, null, -67.0, -34.0, 2.0]}}, "r²SCAN+rVV10_structure_of_the_stack": {"cell_A": [[2.8598, -1.6511, 0.0], [2.8598, 1.6511, 0.0], [0.0, 0.0, 37.0]], "fractional_positions": {"Se": "0.0000 0.0000 0.1887; 0.0000 0.0000 0.2785; 0.3333 0.3333 0.3664; 0.3333 0.3333 0.4562; 0.6667 0.6667 0.5438; 0.6667 0.6667 0.6336; 0.0000 0.0000 0.7215; 0.0000 0.0000 0.8113", "Mo": "0.3333 0.3333 0.2336; 0.6667 0.6667 0.4112; 0.0000 0.0000 0.5887; 0.3333 0.3333 0.7664"}}, "run_times": ["r²SCAN+rVV10 relaxation in VASP, 2 runs (3 atoms): 43 to 107 s each on 8 vCPUs (AMD EPYC).", "r²SCAN+rVV10 relaxation in VASP (12 atoms): 427 s on 16 vCPUs (AMD EPYC).", "r²SCAN+rVV10 single point with carriers in VASP, 7 runs (12 atoms): 251 to 931 s each on 32 vCPUs (AMD EPYC, Intel Xeon).", "rev-vdW-DF2 relaxation in VASP, 2 runs (3 to 12 atoms): 89 to 513 s each on 8 vCPUs (AMD EPYC).", "rev-vdW-DF2 single point with carriers in VASP, 7 runs (12 atoms): 99 to 196 s each on 32 vCPUs (AMD EPYC, Intel Xeon).", "rev-vdW-DF2 single point with carriers and spin–orbit coupling in VASP, 7 runs (12 atoms): 2,123 to 3,139 s each on 32 vCPUs (AMD EPYC, Intel Xeon).", "LDA relaxation in VASP, 2 runs (3 to 12 atoms): 33 to 518 s each on 8 vCPUs (AMD EPYC).", "LDA single point with carriers in VASP, 7 runs (12 atoms): 87 to 168 s each on 32 vCPUs (AMD EPYC, Intel Xeon)."]}